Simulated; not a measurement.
{"formula": "Ta2CoP", "space_group": "P2_1/m", "property": "relaxed structure and formation energy", "method": {"name": "r²SCAN", "program": "dft", "known_error": "On magnetic metals in our tests, it missed measured formation enthalpies by 0.08 eV per atom and volumes by 2% on average. Its competing phases and elements may have used any of our builds. Put on one zero, their energies agreed within 0.13 meV per atom in nine of ten, but about one magnetic run in fifty ended in another state."}, "notes": ["A learned potential took the relaxation's first steps, and DFT finished it. No distortion of lower symmetry was looked for, except any that an order of spins or orbitals brings, so the crystal may be unstable against one.", "The values with spin–orbit coupling rest on a further run, with no atom moved and the spins started along c. All the others leave it out.", "The hull is built from a list of measured and predicted phases of these elements, in the same method. Most of those were relaxed by a learned potential and then loosely by DFT, which in a few left the potential's cell as it was.", "In our tests the cohesive energies of 22 transition metals missed by 0.4 eV per atom on average, and a compound carries its elements' errors in proportion.", "The states at the Fermi level are averaged over about 0.1 eV.", "A label such as Ta1 counts that element's sites, in the structure's order.", "The formation energy is relative to bcc Ta, ferromagnetic fcc Co (lower in r²SCAN than its usual form) and black P (measured enthalpies usually start from red P or else from white P, which lies higher).", "Our list of phases has no other structure of this formula, so none was compared.", "r²SCAN puts the magnetic metals Cr, Fe and Co too low in energy beside many of their compounds, so one that has been made can seem unstable, most of all where that element is among its competing phases. In our tests, the formation energies of CoSb, Co₂P, Zr₂Co, HfCo₂, FeGe, FeSi and Cr₃Si lay about 0.1 to 0.2 eV per atom above measured ones, but those of Pt's alloys with Cr or Fe (CrPt₃, FePt, FePt₃ and Fe₃Pt) lay about as far below."], "caution": "Some of these results are doubtful; see the notes after them.", "structure": {"cell": {"a": 4.935, "b": 3.489, "c": 7.046, "beta": 110.25}, "sites": [["Ta", "2e", 0.2248, 0.25, 0.4257], ["Ta", "2e", 0.7273, 0.25, 0.9258], ["Co", "2e", 0.1456, 0.25, 0.7921], ["P", "2e", 0.6425, 0.25, 0.2869]], "relaxed_in": "r²SCAN", "before_relaxation": {"source": "a calculated one, made by putting other elements into a structure from the Materials Project or the Crystallography Open Database and relaxing it with the learned potential PET-OMat", "space_group": "P2_1/m", "cell": {"a": 4.962, "b": 3.515, "c": 7.063, "beta": 110.3}, "sites": [["Ta", "2e", 0.224, 0.25, 0.425], ["Ta", "2e", 0.7288, 0.25, 0.9272], ["Co", "2e", 0.1455, 0.25, 0.7927], ["P", "2e", 0.6411, 0.25, 0.2871]]}}, "values": {"formation_energy_eV_per_atom": -0.671, "energy_above_hull_meV_per_atom": 21, "cohesive_energy_eV_per_atom": 6.68, "band_gap_eV": 0.0, "states_at_fermi_level_per_eV_per_atom": 0.47, "unenhanced_sommerfeld_coefficient_mJ_per_K2_per_mol_of_atoms": 1.1, "density_g_per_cm3": 13.18, "volume_Å3_per_atom": 14.23, "magnetic_order": "ferromagnetic", "kind_of_order_is_decided_in_this_method": false, "net_moment_μB_per_formula_unit": 0.45, "formation_energy_with_spin_orbit_eV_per_atom": -0.673, "band_gap_with_spin_orbit_eV": 0.0, "states_at_fermi_level_with_spin_orbit_per_eV_per_atom": 0.48, "dimensions_of_bonding": 3, "is_polar": false, "nearest_neighbours_Å": {"Co–P": 2.2, "Ta–Co": 2.55, "Ta–P": 2.57}, "neighbours": {"Ta1": "4 P (1 at 2.57, 2 at 2.58 and 1 at 2.70 Å), 3 Co (2 at 2.61 and 1 at 2.74 Å) and 10 Ta at 3.09 to 3.54 Å", "Ta2": "4 Co (3 at 2.55 and 1 at 2.69 Å), 3 P (2 at 2.59 and 1 at 2.72 Å) and 6 Ta (2 at 3.07, 2 at 3.10 and 2 at 3.28 Å)", "Co": "2 P at 2.20 Å (105° apart) and 7 Ta at 2.55 to 2.74 Å", "P": "2 Co at 2.20 Å (105° apart) and 7 Ta at 2.57 to 2.72 Å"}, "shortest_distances_of_other_pairs_Å": {"Co–Co": 3.49}, "lowest_mixture_of_other_formulas": [{"formula": "Ta4CoP", "space_group": "I422", "share_of_atoms": 0.5, "formation_energy_eV_per_atom": -0.586, "structure_is_by_analogy": true}, {"formula": "TaCoP", "space_group": "Pnma", "share_of_atoms": 0.5, "formation_energy_eV_per_atom": -0.799, "structure_is_from": "the Materials Project"}], "energy_above_that_mixture_meV_per_atom": 21}, "notes_on_the_results": {"notes": ["Through its 4 P, Ta1 shares edges with 5 Ta, and corners with 14 Ta (Ta–P–Ta 74 to 148°). Through its 3 P, Ta2 shares edges with 3 Ta, and corners with 12 Ta (Ta–P–Ta 74 to 148°). That count leaves out Co.", "The relaxed crystal is itself among the listed phases, one from OQMD.", "The magnetic order is undecided, since the lowest states are too close to rank with confidence. DFT often gives a metal weak moments that the real one lacks, so this one's may not be real."]}, "run_times": {"relaxation_and_ground_state": ["The learned potential PET-OMat, first guess at the structure, which DFT may not use (8 atoms): 8 s on 4 vCPUs (AMD EPYC).", "r²SCAN single point, 2 runs (8 atoms): 13 s (96 k-points, spin-polarised) and 14 s (378 k-points, light settings) on 4 vCPUs (AMD EPYC).", "r²SCAN single point, 12 runs (spin-polarised): from 9 s (8 atoms, 384 k-points, light settings) to 40 s (16 atoms, 192 k-points, light settings) on 16 vCPUs (AMD EPYC), summing to 4.3 min.", "r²SCAN relaxation, 3 runs (spin-polarised): from 15 s (8 atoms, 324 k-points, 6 steps) to 47 s (16 atoms, 384 k-points, 5 steps) on 16 vCPUs (AMD EPYC), summing to 98 s.", "r²SCAN single point, 7 runs (spin-polarised, light settings): from 39 s (16 atoms, 192 k-points) to 2.7 min (32 atoms, 96 k-points) on 16 vCPUs (AMD EPYC), summing to 9.2 min.", "r²SCAN single point with band energies (8 atoms, 768 k-points, bands at 530 k-points, spin-polarised): 22 s on 16 vCPUs (AMD EPYC).", "r²SCAN single point with density of states (8 atoms, 168 k-points, 1,344-point k-mesh for the density of states, spin-polarised): 16 s on 16 vCPUs (AMD EPYC).", "r²SCAN+SOC single point with density of states (8 atoms, 168 k-points, 1,344-point k-mesh for the density of states): 46 s on 16 vCPUs (AMD EPYC).", "Together these used 4.5 vCPU-hours."]}}